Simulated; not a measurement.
{"formula": "YMgPtCu", "space_group": "F-43m", "property": "orbital make-up of the electronic states", "method": {"name": "r²SCAN, with Löwdin's projections of the states", "program": "our DFT code", "known_error": "In our tests on 61 crystals, our DFT code and VASP agreed within 0.05 eV on a centre and 1 point on a share nine times in ten, but another choice of orbitals often changes a share by 10 to 60% of itself, and typically moves a centre by 0.1 eV, or by 0.3 for an early metal's d and 0.7 for a metal's p."}, "notes": ["Our DFT code projects the states on free atoms' orbitals, made orthogonal by Löwdin's method, and our own script averages over energy, so counts and shares are approximate.", "A shell's centre is the mean energy of the middle 80% of its filled states, over all its element's atoms, and its marks are the means around their 10% and 90% points. Its count includes its share of the bonds, so a formally empty shell has one too.", "Energies are from the Fermi level, and states are counted down to −12 eV, or −17 for Y 4d. A shell may have gaps between its marks, so its centre is a mean and needn't be a level. Weight in a distant band can pull a mark far out, and the centre too.", "Densities of states are of both spins, and are converged to about 5%, except beside narrow peaks and in dips. Those at the Fermi level are averaged over about 0.1 eV, so beside a steep edge they take in its tail.", "The d shell of Y is wide enough to take in part of the neighbours' states, so its weight in the filled states and at the Fermi level can be too high.", "These states are calculated without spin–orbit coupling, which would split Pt 5d."], "caution": "Some of these results are doubtful; see the notes after them.", "values": {"filled_shells": {"Y 4d": {"electrons_per_atom": 2.5, "centre_eV": -2.63, "lower_mark_eV": -4.7, "upper_mark_eV": -0.2}, "Pt 5d": {"electrons_per_atom": 9.2, "centre_eV": -3.35, "lower_mark_eV": -4.3, "upper_mark_eV": -2.2}, "Cu 3d": {"electrons_per_atom": 9.8, "centre_eV": -3.01, "lower_mark_eV": -3.8, "upper_mark_eV": -2.4}}, "states_at_the_fermi_level_per_eV_per_atom": 0.58, "mean_states_per_eV_per_atom_in_ranges_from_the_fermi_level": {"−1.5 to 0 eV": 0.38, "−0.3 to 0 eV": 0.6, "0 to 0.3 eV": 0.55, "0 to 1.5 eV": 0.42}, "shares_at_the_fermi_level_percent": {"Y 4d": 44, "Pt 5d": 9, "Cu 3d": 4, "the rest": 44}, "states_at_the_fermi_level_per_eV_per_atom_of_its_element": {"Y 4d": 1.03, "Pt 5d": 0.2, "Cu 3d": 0.086}}, "structure": {"cell": {"a": 6.658}, "sites": [["Y", "4a", 0, 0, 0], ["Mg", "4b", 0.5, 0.5, 0.5], ["Pt", "4c", 0.25, 0.25, 0.25], ["Cu", "4d", 0.75, 0.75, 0.75]], "relaxed_in": "r²SCAN", "starting_structure": "a calculated one from the Alexandria database"}, "ground_state": {"method": "r²SCAN", "program": "our DFT code", "energy_above_hull_meV_per_atom": 116, "magnetic_order": "none"}, "notes_on_the_results": {"notes": ["Within 1.5 eV of the Fermi level the density of states, per eV and atom and averaged over about 0.1 eV, is highest (0.60) at −0.15 eV. It stays above half of that from −0.93 to +1.08 eV. Within 1.5 eV of the Fermi level it is lowest (0.17) at +1.30 eV.", "The rest of the states lies in shells that aren't named, such as most elements' outer s, or in no orbital, as between the atoms. At the Fermi level it is so large that the named shells are a poor description. Most metals' empty p shells aren't projected on, so their neighbours' counts and shares take in part of that weight."]}, "run_times": {"this_property": ["Our DFT code, r²SCAN single point with density of states (4 atoms, 9×9×9 k-mesh, 17×17×17 k-mesh for the density of states): 18 s on 4 vCPUs (AMD EPYC)."]}}